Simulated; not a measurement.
{"formula": "BiMnGeO5", "space_group": "C2/c", "property": "dielectric response", "method": {"name": "r²SCAN+U (U = 1.7 eV on Mn) finite displacements for the vibrations and the Born charges, by forces and Berry phases, and HSE06 perturbation theory for the electronic permittivity, at 0 K, in its magnetic order", "program": "dft", "known_error": "In our tests of this method on magnetic insulators in which HSE06 gave a value, most of them with a U, the electronic permittivity was typically 5% from the measured one (12 crystals, whose mean errors reached 10%), and the static one typically 7% (15, many measured at room temperature, whose mean errors reached 21%)."}, "notes": ["Perturbation theory here doesn't take r²SCAN with spin, so the electronic permittivity is HSE06's, on the same structure.", "The indices and the reflectance, at normal incidence, hold well below the gap and above the vibrations, and the polarisability is by Clausius and Mossotti's relation. A single permittivity is a mean over directions, and the single index and the reflectance follow from the mean electronic permittivity. The principal indices are listed lowest first, and the birefringence is their spread.", "Tensors have x along a and y in the plane of a and b, and a Born tensor is that of the atom at its site's listed position, with a row for each direction of the field. An element's sites are numbered in the structure's order.", "The listed frequencies are harmonic, at Γ and transverse, with each degenerate set given once, and a negative one is imaginary. Stability away from Γ wasn't calculated.", "The values leave out spin–orbit coupling.", "The remaining notes are on the crystal's structure and ground state.", "In our tests on oxides, the gap in r²SCAN with a U missed measured ones by 0.5 eV on average, and was about as often too wide as too narrow.", "r²SCAN+U can choose the wrong magnetic order, or give one to a crystal that really has none."], "caution": "Some of these results are doubtful; see the notes after them.", "values": {"static_permittivity": null, "electronic_permittivity": 4.79, "ionic_permittivity": null, "refractive_index": 2.19, "principal_refractive_indices": [2.148, 2.17, 2.244], "birefringence": 0.096, "reflectance_below_the_gap": 0.139, "electronic_polarisability_Å3_per_formula_unit": 13.4, "static_permittivity_tensor": null, "electronic_permittivity_tensor": [[4.77, 0, 0.13], [0, 4.61, 0], [0.13, 0, 4.98]], "born_charges_e": [{"site": "Bi", "mean": 4.69, "tensor": [[4.25, 0, 0.97], [0, 4.87, 0], [1.0, 0, 4.95]]}, {"site": "Mn", "mean": 3.59, "tensor": [[4.1, -0.14, -0.1], [-0.22, 2.96, 1.01], [0.15, 1.2, 3.72]]}, {"site": "Ge", "mean": 3.64, "tensor": [[3.81, 0, -0.08], [0, 3.61, 0], [-0.61, 0, 3.51]]}, {"site": "O1", "mean": -2.43, "tensor": [[-1.32, 0, 0.69], [0, -2.92, 0], [0.82, 0, -3.03]]}, {"site": "O2", "mean": -2.49, "tensor": [[-2.67, 0.59, -0.04], [0.4, -1.98, -0.28], [-0.02, 0.02, -2.82]]}, {"site": "O3", "mean": -2.26, "tensor": [[-2.75, -0.55, -0.7], [-0.44, -2.28, 0], [-0.66, -0.13, -1.76]]}], "infrared_active_frequencies_cm-1": [35, 82, 110, 179, 197, 207, 219, 221, 234, 260, 287, 298, 354, 360, 371, 397, 427, 453, 558, 598, 676, 703, 743, 791], "permittivity_that_each_adds": null, "other_optical_frequencies_cm-1": [-45, 68, 94, 110, 137, 143, 215, 246, 248, 272, 330, 366, 374, 407, 417, 512, 611, 688, 728, 784, 798], "highest_polar_longitudinal_frequency_cm-1": 827}, "structure": {"cell": {"a": 6.609, "b": 9.536, "c": 6.959, "beta": 113.32}, "sites": [["Bi", "4e", 0, 0.3063, 0.25], ["Mn", "4a", 0, 0, 0], ["Ge", "4e", 0, 0.6619, 0.25], ["O", "4e", 0, 0.0797, 0.25], ["O", "8f", 0.1079, 0.2287, 0.6084], ["O", "8f", 0.1966, 0.4447, 0.9354]], "relaxed_in": "r²SCAN+U (U = 1.7 eV on Mn)", "starting_structure": "a calculated one from the Alexandria database"}, "ground_state": {"method": "r²SCAN+U", "program": "dft", "energy_above_hull_meV_per_atom": 16, "magnetic_order": "antiferromagnetic"}, "notes_on_the_results": {"notes": ["The static permittivity is too unsure to count as a result. A vibration at Γ is imaginary, at 45i cm⁻¹, so in r²SCAN+U the crystal would distort, unless zero-point motion or heat holds it. The ions' response holds only at a minimum. Moving the atoms along the vibration at 45i cm⁻¹ would lower the space group to P-1. As calculated, the static permittivity would be 22.4 along b, and from 17.5 to 185 in the plane of a and c, with a mean of 74.9.", "The lowest optical vibration's kinetic energy is 79% O and 12% Bi, and the highest one's 98% O.", "By site, the lowest vibration's kinetic energy is 49% O2, 29% O3 and 12% Bi.", "The structure's symmetry forbids piezoelectricity.", "For comparison, the crystal was relaxed again and calculated wholly in PBEsol, with a U of 3.9 eV on Mn. Its volume there is 0.5% smaller. Its gap on the k-mesh is then 1.40 eV. That gives a mean electronic permittivity of 5.86 and a static one of 39.2, with the lowest vibration at 20i cm⁻¹. That relaxation, and any run in PBEsol with phonons or Berry phases, count in this record's times, but not in its values."]}, "run_times": {"this_property": ["r²SCAN+U finite-difference Γ-point phonons with their ground state (32 atoms, 48 k-points, spin-polarised): 16 min on 16 vCPUs (Intel Xeon).", "r²SCAN+U single point with Berry-phase polarisation, 25 runs (32 atoms, 75 k-points, spin-polarised): 23 s to 1.7 min each on 16 vCPUs, summing to 30 min.", "HSE06 single point (32 atoms, 12 k-points, spin-polarised): 5.8 min on 16 vCPUs (Intel Xeon).", "HSE06 DFPT permittivity and Born charges with their ground state (32 atoms, 12 k-points, further k-points of its own for the field's response, spin-polarised): 7.0 min on 32 vCPUs (AMD EPYC).", "PBEsol+U single point, 2 runs (32 atoms, 24 k-points, spin-polarised): 14 to 15 s each on 4 vCPUs (Intel Xeon).", "PBEsol+U single point (32 atoms, 96 k-points, spin-polarised): 20 s on 16 vCPUs (AMD EPYC).", "PBEsol+U search for the lowest filling of the orbitals (32 atoms, 8 k-points, spin-polarised, light settings): 17 s on 4 vCPUs (Intel Xeon).", "PBEsol+U relaxation (32 atoms, 24 k-points, spin-polarised, 6 steps): 16 s on 16 vCPUs (AMD EPYC).", "PBEsol+U single point with band energies, 3 runs (32 atoms, 96 k-points, spin-polarised): from 23 s (bands at 10 k-points) to 43 s (bands at 86 k-points) on 16 vCPUs (AMD EPYC), summing to 96 s.", "PBEsol+U DFPT Γ-point phonons, permittivity and Born charges with their ground state (32 atoms, 60 k-points, further k-points of its own for the field's response, spin-polarised): 14 min on 16 vCPUs (Intel Xeon).", "PBEsol+U DFPT Γ-point phonons with their ground state (32 atoms, 224 k-points, spin-polarised): 25 min on 16 vCPUs (Intel Xeon).", "Together these used 28 vCPU-hours."]}}